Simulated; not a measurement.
{"formula": "TiCrMnIr", "space_group": "F-43m", "property": "magnetic ground state among collinear orders", "method": {"name": "r²SCAN", "program": "dft", "known_error": "On metals of V to Ni other than oxides and halides in our tests, it told rightly whether a magnet has a net moment or is an antiferromagnet in 82 of 96, made strong magnets' net moments 14% too large on average, and gave moments to 13 of 22 that have no magnetic order. Its competing phases and elements may have used any of our builds. Put on one zero, their energies agreed within 0.13 meV per atom in nine of ten, but about one magnetic run in fifty ended in another state."}, "notes": ["The moments are spins alone, and a site's is that within a sphere whose radius is about 0.4 of its atom's shortest bond.", "The values with spin–orbit coupling rest on a further run, with no atom moved and the spins started along c. All the others leave it out.", "In our tests r²SCAN made most magnetic metals' net moments too large, a few by over half. A weak moment can be several times too large, and even a large one may not be real."], "caution": "Some of these results are doubtful; see the notes after them.", "structure": {"cell": {"a": 6.115}, "sites": [["Ti", "4a", 0, 0, 0], ["Cr", "4c", 0.25, 0.25, 0.25], ["Mn", "4b", 0.5, 0.5, 0.5], ["Ir", "4d", 0.75, 0.75, 0.75]], "relaxed_in": "r²SCAN", "starting_structure": "a calculated one from the Alexandria database"}, "values": {"magnetic_order": "ferrimagnetic", "kind_of_order_is_decided_in_this_method": true, "net_moment_μB_per_formula_unit": 2.0, "magnetisation_T": 0.41, "site_moments_μB": {"Ti": 0.46, "Cr": -2.65, "Mn": 3.84, "Ir": 0.28}, "spin_polarisation_at_fermi_level_percent": -88, "whole_band_gap_of_the_insulating_spin_eV": 0.38, "with_spin_orbit": {"sizes_of_spin_moments_μB": {"Ti": 0.45, "Cr": 2.64, "Mn": 3.83, "Ir": 0.27}, "net_spin_moment_μB_per_formula_unit": 1.98}, "without_it_on_the_same_k_points": {"sizes_of_spin_moments_μB": {"Ti": 0.46, "Cr": 2.65, "Mn": 3.84, "Ir": 0.28}, "net_spin_moment_μB_per_formula_unit": 2.0}, "list_of_orders": [{"order": "the ground state's order (spins opposed in all of the Cr–Mn pairs at 2.65 Å)", "energy_meV_per_magnetic_atom": -515}, {"order": "spins opposed in 3/4 of the Cr–Mn pairs at 2.65 Å", "energy_meV_per_magnetic_atom": -333}, {"order": "spins opposed in 1/4 of the Cr–Mn pairs at 2.65 Å", "energy_meV_per_magnetic_atom": -213}, {"order": "spins opposed in half of the Cr–Mn pairs at 2.65 Å", "energy_meV_per_magnetic_atom": -201}, {"order": "parallel spins (3.2 μB on Cr)", "energy_meV_per_magnetic_atom": 0}]}, "ground_state": {"method": "r²SCAN", "program": "dft", "energy_above_hull_meV_per_atom": 0}, "notes_on_the_results": {"notes": ["By their coarse meshes of k-points, the list's energies can be several meV off.", "The polarisation is averaged over about 0.1 eV, and is negative since it favours the minority spin.", "Spins are opposed in all of the Cr–Mn pairs at 2.65 Å.", "This is the lowest state found from 14 collinear starts. The list's distances and energies, per Cr or Mn atom, are from rougher runs with fewer k-points, on one structure close to the final one. With the two compared states relaxed and with the full k-points, this state lies 468 meV per Cr or Mn atom below parallel spins.", "It is a half-metal, with its gap in the majority spin. The polarisation's average reaches an edge of that gap, so the polarisation isn't a half-metal's 100% in the other spin, and the crystal may only be near one."]}}